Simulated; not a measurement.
{"formula": "Ag2ScInO4", "space_group": "P-3m1", "property": "band gap", "method": {"name": "HSE06, without phonons or spin–orbit coupling, but for the values that name the coupling", "program": "dft", "known_error": "In our tests on 80 compounds of Cu or Ag, HSE06 missed the measured gap by 0.35 eV on average, and was usually too narrow."}, "structure": {"cell": {"a": 3.243, "c": 12.524}, "sites": [["Ag", "2d", "1/3", "2/3", 0.246], ["Sc", "1a", 0, 0, 0], ["In", "1b", 0, 0, 0.5], ["O", "2d", "1/3", "2/3", 0.0805], ["O", "2d", "1/3", "2/3", 0.4126]], "relaxed_in": "r²SCAN", "starting_structure": "a calculated one from the Open Quantum Materials Database"}, "values": {"band_gap_eV": 2.18, "gap_type": "indirect", "valence_top_at": "L", "conduction_bottom_at": "Γ", "least_direct_gap_eV": 3.13, "least_direct_gap_at": "Γ", "band_gap_with_spin_orbit_eV": 2.17}, "ground_state": {"method": "r²SCAN", "program": "dft", "energy_above_hull_meV_per_atom": 3, "band_gap_eV": 1.26, "magnetic_order": "none"}, "notes_on_the_results": {"notes": ["The gap with spin–orbit coupling is HSE06's, less the 0.01 eV that the coupling takes from the gap in r²SCAN on this structure."]}, "run_times": {"this_property": ["HSE06 single point with band energies (8 atoms, 225 k-points, bands at 5 k-points): 19 s on 16 vCPUs (AMD EPYC).", "r²SCAN+SOC single point with band energies (8 atoms, 98 k-points, with a search for the band edges over many further k-points): 9 s on 16 vCPUs (AMD EPYC).", "Together these used 7.5 vCPU-minutes.", "Of these, the runs added for a study of the band edges with spin–orbit coupling (methods run: r²SCAN+SOC) used 2.4 vCPU-minutes.", "A calculation may also rest on runs that weren't added for it."]}}